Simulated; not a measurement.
{"formula": "LaNiZnSn2", "space_group": "P4/nmm", "property": "orbital make-up of the electronic states", "method": {"name": "r²SCAN, with Löwdin's projections of the states", "program": "our DFT code", "known_error": "In our tests on 61 crystals, our DFT code and VASP agreed within 0.05 eV on a centre and 1 point on a share nine times in ten, but another choice of orbitals often changes a share by 10 to 60% of itself, and typically moves a centre by 0.1 eV, or by 0.3 for an early metal's d and 0.7 for a metal's p."}, "notes": ["Our DFT code projects the states on free atoms' orbitals, made orthogonal by Löwdin's method, and our own script averages over energy, so counts and shares are approximate.", "A shell's centre is the mean energy of the middle 80% of its filled states, over all its element's atoms, and its marks are the means around their 10% and 90% points. Its count includes its share of the bonds, so a formally empty shell has one too.", "In our tests against measurement (in arXiv:1505.05245 and arXiv:2007.11150), r²SCAN put the d states of Zn and Cd 1.6 to 3.2 eV too high.", "Energies are from the Fermi level, and states are counted down to −12 eV, or −17 for La 5d, Zn 3d, Sn 5s and Sn 5p. A shell may have gaps between its marks, so its centre is a mean and needn't be a level. Weight in a distant band can pull a mark far out, and the centre too.", "Densities of states are of both spins, and are converged to about 5%, except beside narrow peaks and in dips. Those at the Fermi level are averaged over about 0.1 eV, so beside a steep edge they take in its tail.", "The rest of the states lies in shells that aren't named, such as most elements' outer s, or in no orbital, as between the atoms. Most metals' empty p shells aren't projected on, so their neighbours' counts and shares take in part of that weight.", "The d shell of La is wide enough to take in part of the neighbours' states, so its weight in the filled states and at the Fermi level can be too high.", "The f shell of La is empty in the free atom, so its count is mixed in from other states, and its weight in the filled states and at the Fermi level depends much on the projection.", "These states are calculated without spin–orbit coupling, which would split Sn 5p."], "structure": {"origin_choice": 2, "cell": {"a": 4.503, "c": 10.64}, "sites": [["La", "2c", 0.25, 0.25, 0.2581], ["Ni", "2c", 0.25, 0.25, 0.6169], ["Zn", "2a", 0.75, 0.25, 0], ["Sn", "2b", 0.75, 0.25, 0.5], ["Sn", "2c", 0.25, 0.25, 0.8519]], "relaxed_in": "r²SCAN", "starting_structure": "a guess, made by putting other elements into another crystal's structure, and relaxing or resizing it with learned potentials"}, "values": {"filled_shells": {"La 5d": {"electrons_per_atom": 2.3, "centre_eV": -2.5, "lower_mark_eV": -7.3, "upper_mark_eV": -0.4}, "La 4f": {"electrons_per_atom": 0.2, "centre_eV": -1.53, "lower_mark_eV": -4.6, "upper_mark_eV": -0.2}, "Ni 3d": {"electrons_per_atom": 8.9, "centre_eV": -1.91, "lower_mark_eV": -3.0, "upper_mark_eV": -1.0}, "Zn 3d": {"electrons_per_atom": 10.0, "centre_eV": -7.75, "lower_mark_eV": -8.1, "upper_mark_eV": -7.5}, "Sn 5s": {"electrons_per_atom": 1.4, "centre_eV": -7.83, "lower_mark_eV": -9.7, "upper_mark_eV": -3.7}, "Sn 5p": {"electrons_per_atom": 3.1, "centre_eV": -2.97, "lower_mark_eV": -6.2, "upper_mark_eV": -0.9}}, "states_at_the_fermi_level_per_eV_per_atom": 0.37, "mean_states_per_eV_per_atom_in_ranges_from_the_fermi_level": {"−1.5 to 0 eV": 0.62, "−0.3 to 0 eV": 0.41, "0 to 0.3 eV": 0.34, "0 to 1.5 eV": 0.4}, "shares_at_the_fermi_level_percent": {"Sn 5p": 31, "La 5d": 26, "Ni 3d": 24, "La 4f": 6, "Sn 5s": 3, "Zn 3d": 1, "the rest": 10}, "states_at_the_fermi_level_per_eV_per_atom_of_its_element": {"La 5d": 0.47, "La 4f": 0.1, "Ni 3d": 0.44, "Zn 3d": 0.009, "Sn 5s": 0.032, "Sn 5p": 0.28}}, "ground_state": {"method": "r²SCAN", "program": "our DFT code", "energy_above_hull_meV_per_atom": 1, "magnetic_order": "none"}, "notes_on_the_results": {"notes": ["Within 1.5 eV of the Fermi level the density of states, per eV and atom and averaged over about 0.1 eV, is highest (1.42) at the lower end of that range. Within 1.5 eV of the Fermi level it is lowest (0.24) at +0.55 eV."]}, "run_times": {"this_property": ["Our DFT code, r²SCAN single point with density of states (10 atoms, 256 k-points, 1,575-point k-mesh for the density of states): 26 s on 16 vCPUs (AMD EPYC)."]}}